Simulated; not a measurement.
{"formula": "YCuSnS3", "space_group": "Ama2", "property": "electronic permittivity and Born charges", "method": {"name": "HSE06 perturbation theory, with the ions held, on the structure from r²SCAN", "program": "our DFT code", "known_error": "In our tests of HSE06 on 19 crystals without moments, the electronic permittivity was typically 2% from the measured one, and at worst 35% too low."}, "notes": ["The indices and the reflectance, at normal incidence, hold well below the gap and above the vibrations, and the polarisability is by Clausius and Mossotti's relation. A single permittivity is a mean over directions, and the single index and the reflectance follow from the mean electronic permittivity. The principal indices are listed lowest first, and the birefringence is their spread.", "Tensors have x along a and y in the plane of a and b, and a Born tensor is that of the atom at its site's listed position, with a row for each direction of the field. An element's sites are numbered in the structure's order.", "The structure's stability wasn't tested in HSE06.", "The values leave out spin–orbit coupling.", "The remaining notes are on the crystal's structure and ground state.", "r²SCAN puts Cu's and Ag's filled d levels too high, so such a compound's gap is typically 0.6 to 1.1 eV too narrow, and can close."], "caution": "Some of these results are doubtful; see the notes after them.", "values": {"electronic_permittivity": 7.44, "refractive_index": 2.73, "principal_refractive_indices": [2.69, 2.704, 2.79], "birefringence": 0.099, "reflectance_below_the_gap": 0.215, "electronic_polarisability_Å3_per_formula_unit": 21.6, "electronic_permittivity_tensor": [[7.24, 0, 0], [0, 7.78, 0], [0, 0, 7.31]], "born_charges_e": [{"site": "Y", "mean": 3.95, "tensor": [[4.59, 0.95, 0], [-0.58, 3.05, 0], [0, 0, 4.22]]}, {"site": "Cu", "mean": 0.46, "tensor": [[0.19, 0, 0], [0, 0.68, -0.22], [0, -0.08, 0.52]]}, {"site": "Sn", "mean": 3.47, "tensor": [[3.11, 0, 0], [0, 4.41, 0.36], [0, 0.26, 2.89]]}, {"site": "S1", "mean": -2.54, "tensor": [[-2.75, 0, 0], [0, -2.88, 0.72], [0, 0.55, -1.98]]}, {"site": "S2", "mean": -2.68, "tensor": [[-2.57, -1.18, -0.5], [-0.58, -2.63, -0.4], [-0.34, -0.18, -2.82]]}]}, "structure": {"cell": {"a": 10.291, "b": 12.866, "c": 4.001}, "sites": [["Y", "4a", 0, 0, 0], ["Cu", "4b", 0.25, 0.0261, 0.4711], ["Sn", "4b", 0.25, 0.2435, 0.8345], ["S", "4b", 0.25, 0.4235, 0.4895], ["S", "8c", 0.0695, 0.1345, 0.5022]], "relaxed_in": "r²SCAN", "starting_structure": "a calculated one from the Alexandria database"}, "ground_state": {"method": "r²SCAN", "program": "our DFT code", "energy_above_hull_meV_per_atom": 28, "magnetic_order": "none"}, "repeats": [{"of": "the electrons' response", "report": ["Electronic permittivity: no result. By our estimate, VASP's finite fields in HSE06 would take longer for this cell and gap than we allow."]}], "notes_on_the_results": {"notes": ["Those differ slightly, which adds to the error of any difference between the runs, and can by itself fail a check.", "The field's first k-mesh was too coarse, so HSE06's response is from a finer one."]}, "run_times": {"this_property": ["Our DFT code, HSE06 single point (12 atoms, 24 k-points): 35 s on 16 vCPUs (Intel Xeon).", "Our DFT code, HSE06 DFPT permittivity and Born charges with their ground state (12 atoms, 24 k-points): 23 min on 16 vCPUs (Intel Xeon).", "Our DFT code, r²SCAN DFPT permittivity and Born charges with their ground state (12 atoms, 24 k-points): 5.0 min on 4 vCPUs (Intel Xeon).", "Our DFT code, r²SCAN DFPT permittivity and Born charges with their ground state (12 atoms, 81 k-points, further k-points of its own for the field's response): 28 s on 16 vCPUs (Intel Xeon).", "Our DFT code, HSE06 DFPT permittivity and Born charges with their ground state (12 atoms, 96 k-points, further k-points of its own for the field's response): 3.9 min on 32 vCPUs (Intel Xeon).", "Together these used 8.9 vCPU-hours."]}}